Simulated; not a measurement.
{"formula": "C14H12BrN5O2", "space_group": "P-1", "property": "Bader charges", "method": {"name": "r²SCAN+rVV10, with Bader's analysis of the density", "program": "our DFT code", "known_error": "In our tests on over 100 crystals, our DFT code's and VASP's mean charges of an element differed by 0.01 e in the median, and by about 0.3 e at most, in perchlorates, where our DFT code's match a calculation with all the electrons."}, "notes": ["Sites are numbered by element in the order of the structure's list, and are given only where an element's atoms differ by 0.05 e or more.", "A Bader charge is not an oxidation state: in a salt it's usually smaller, and in an alloy it also counts how the atoms share the space.", "Our own script averages the atoms' charges, and gives any maximum of the density on a bond between two like atoms of a non-metal or metalloid to those atoms.", "The remaining notes are on the crystal's structure and ground state.", "In a crystal of molecules, the gap in r²SCAN+rVV10 was typically 35 to 45% narrower than by G₀W₀ in our tests."], "values": {"mean_charges_e": {"C": 0.48, "H": 0.24, "O": -1.23, "N": -1.27, "Br": -0.75}, "charges_of_unlike_sites_e": {"C1": 1.44, "C2": 0.04, "C3": 0.53, "C4": 0.11, "C5": 0.12, "C6": 0.04, "C7": 0.91, "C8": 0.91, "C9": 1.41, "C10": 0.33, "C11": 0.49, "C12": -0.01, "C13": 0.06, "C14": 0.3, "H1": 0.52, "H2": 0.16, "H3": 0.08, "H4": 0.1, "H5": 0.07, "H6": 0.49, "H7": 0.18, "H8": 0.51, "H9": 0.12, "H10": 0.12, "H11": 0.1, "H12": 0.47, "N1": -1.35, "N2": -1.26, "N3": -1.31, "N4": -1.29, "N5": -1.14}, "mean_basin_volumes_Å3": {"C": 8.7, "H": 4.6, "O": 17.5, "N": 16.2, "Br": 42.5}}, "structure": {"cell": {"a": 7.315, "b": 8.801, "c": 11.059, "alpha": 77.93, "beta": 87.82, "gamma": 81.77}, "sites": [["C", "2i", 0.0259, 0.3115, 0.3847], ["C", "2i", 0.0321, 0.806, 0.3952], ["C", "2i", 0.0388, 0.013, 0.2058], ["C", "2i", 0.0723, 0.7859, 0.5201], ["C", "2i", 0.1075, 0.2693, 0.6389], ["C", "2i", 0.1345, 0.9047, 0.2997], ["C", "2i", 0.1489, 0.2658, 0.7624], ["C", "2i", 0.2048, 0.8641, 0.5616], ["C", "2i", 0.2144, 0.363, 0.5488], ["C", "2i", 0.2697, 0.4785, 0.3314], ["C", "2i", 0.3157, 0.0871, 0.1126], ["C", "2i", 0.3274, 0.893, 0.2995], ["C", "2i", 0.4174, 0.9848, 0.2054], ["C", "2i", 0.4079, 0.3827, 0.2605], ["H", "2i", 0.0546, 0.1789, 0.0497], ["H", "2i", 0.11, 0.9626, 0.8002], ["H", "2i", 0.1711, 0.5557, 0.267], ["H", "2i", 0.3423, 0.5458, 0.3813], ["H", "2i", 0.3414, 0.352, 0.1844], ["H", "2i", 0.3506, 0.5863, 0.8422], ["H", "2i", 0.3763, 0.1612, 0.0357], ["H", "2i", 0.3797, 0.4859, 0.7256], ["H", "2i", 0.4071, 0.8101, 0.3714], ["H", "2i", 0.4341, 0.0218, 0.7972], ["H", "2i", 0.474, 0.2763, 0.3206], ["H", "2i", 0.4962, 0.5751, 0.143], ["O", "2i", 0.0081, 0.6645, 0.7261], ["O", "2i", 0.3405, 0.4288, 0.5775], ["N", "2i", 0.1312, 0.099, 0.1169], ["N", "2i", 0.1681, 0.3794, 0.4254], ["N", "2i", 0.1872, 0.2676, 0.8629], ["N", "2i", 0.3123, 0.9294, 0.5968], ["N", "2i", 0.4452, 0.5223, 0.7936], ["Br", "2i", 0.2837, 0.7337, 1]], "relaxed_in": "r²SCAN+rVV10", "starting_structure": "a measured one from the Crystallography Open Database"}, "ground_state": {"method": "r²SCAN+rVV10", "program": "our DFT code", "energy_above_hull_meV_per_atom": 229, "magnetic_order": "none"}, "notes_on_the_results": {"notes": ["The basins leave out 2% of the cell, where the density is under 0.001 electrons per bohr³."]}, "run_times": {"this_property": ["Our DFT code, r²SCAN+rVV10 single point with Bader charges (68 atoms, 60 k-points): 37 s on 16 vCPUs (AMD EPYC)."]}}